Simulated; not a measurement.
{"formula": "SrNi4Ga6", "space_group": "P-6m2", "property": "orbital make-up of the electronic states", "method": {"name": "r²SCAN, with Löwdin's projections of the states", "program": "our DFT code", "known_error": "In our tests on 61 crystals, our DFT code and VASP agreed within 0.05 eV on a centre and 1 point on a share nine times in ten, but another choice of orbitals often changes a share by 10 to 60% of itself, and typically moves a centre by 0.1 eV, or by 0.3 for an early metal's d and 0.7 for a metal's p."}, "notes": ["Our DFT code projects the states on free atoms' orbitals, made orthogonal by Löwdin's method, and our own script averages over energy, so counts and shares are approximate.", "A shell's centre is the mean energy of the middle 80% of its filled states, over all its element's atoms, and its marks are the means around their 10% and 90% points. Its count includes its share of the bonds, so a formally empty shell has one too.", "Energies are from the Fermi level, and states are counted down to −12 eV, or −17 for Ga 4s and Ga 4p. A shell may have gaps between its marks, so its centre is a mean and needn't be a level. Weight in a distant band can pull a mark far out, and the centre too.", "Densities of states are of both spins, and are converged to about 5%, except beside narrow peaks and in dips. Those at the Fermi level are averaged over about 0.1 eV, so beside a steep edge they take in its tail.", "The rest of the states lies in shells that aren't named, such as most elements' outer s, or in no orbital, as between the atoms. Most metals' empty p shells aren't projected on, so their neighbours' counts and shares take in part of that weight.", "The empty d shell of Sr is projected on for the shares, and not for the counts.", "The d shell of Sr is wide enough to take in part of the neighbours' states, so its weight at the Fermi level can be too high."], "values": {"filled_shells": {"Ni 3d": {"electrons_per_atom": 8.9, "centre_eV": -1.96, "lower_mark_eV": -3.3, "upper_mark_eV": -1.0}, "Ga 4s": {"electrons_per_atom": 1.2, "centre_eV": -6.48, "lower_mark_eV": -10.1, "upper_mark_eV": -2.2}, "Ga 4p": {"electrons_per_atom": 2.3, "centre_eV": -3.75, "lower_mark_eV": -8.4, "upper_mark_eV": -0.8}}, "states_at_the_fermi_level_per_eV_per_atom": 0.34, "mean_states_per_eV_per_atom_in_ranges_from_the_fermi_level": {"−1.5 to 0 eV": 0.92, "−0.3 to 0 eV": 0.33, "0 to 0.3 eV": 0.38, "0 to 1.5 eV": 0.31}, "shares_at_the_fermi_level_percent": {"Ni 3d": 46, "Ga 4p": 34, "Ga 4s": 8, "Sr 4d": 7, "the rest": 6}, "states_at_the_fermi_level_per_eV_per_atom_of_its_element": {"Sr 4d": 0.25, "Ni 3d": 0.42, "Ga 4s": 0.047, "Ga 4p": 0.21}}, "structure": {"cell": {"a": 6.952, "c": 3.964}, "sites": [["Sr", "1a", 0, 0, 0], ["Ni", "1c", "1/3", "2/3", 0], ["Ni", "3k", 0.786, 0.214, 0.5], ["Ga", "3j", 0.5345, 0.4655, 0], ["Ga", "3k", 0.2011, 0.7989, 0.5]], "relaxed_in": "r²SCAN", "starting_structure": "a calculated one from the Alexandria database"}, "ground_state": {"method": "r²SCAN", "program": "our DFT code", "energy_above_hull_meV_per_atom": 81, "magnetic_order": "none"}, "notes_on_the_results": {"notes": ["Within 1.5 eV of the Fermi level the density of states, per eV and atom and averaged over about 0.1 eV, is highest (2.57) at −1.45 eV. It stays above half of that from −1.78 to −1.12 eV, which reaches beyond those 1.5 eV. Within 1.5 eV of the Fermi level it is lowest (0.24) at +1.15 eV."]}, "run_times": {"this_property": ["Our DFT code, r²SCAN single point with density of states, 2 runs (11 atoms, 324 k-points, 2,057-point k-mesh for the density of states): 26 to 34 s each on 16 vCPUs (AMD EPYC).", "Of these, the runs added for the analysis of the shells (methods run: r²SCAN) used 9.1 vCPU-minutes.", "Of these, the runs added for the analysis of the Fermi level (methods run: r²SCAN) used 6.9 vCPU-minutes.", "A calculation may also rest on runs that weren't added for it."]}}